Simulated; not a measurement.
{"property": "formation energy and charge levels of a defect in a 2D semiconductor or insulator", "host": "monolayer WSe₂ (2H) under 2% biaxial tension", "formula": "WSe2", "defect": "As on a site of Se", "symbol": "As_Se", "series": ["Atoms on a site of Se, in monolayer WSe₂ under 2% biaxial tension, with what is put in changing", "As_Se in monolayer WSe₂, with the biaxial strain changing"], "method": "Plane-wave PAW DFT in our DFT code, on a free-standing monolayer that repeats only in its plane, with no symmetry and no vibrations. r²SCAN+rVV10 made 55 rough relaxations in a cell of 48 sites at one k-point, from different sites, remade bonds, random moves and net spins, and from the lowest neutral shapes among 120 relaxations in a learned potential. The search had no starts from the learned potential PET-MAD. In 3,051 other cases its starts gave a neutral form over 0.1 eV (4% of a typical gap) below the other first starts' in 1.0%, and such a form of another defect in 2.4%. That test covered only neutral states. r²SCAN+rVV10 relaxed the lowest few at each charge in the main cell of 108 sites at Γ, and HSE06, which has no dispersion here, relaxed the lowest few of those, and each charge's shape at the next. r²SCAN+rVV10 also tried HSE06's lowest. rev-vdW-DF2 relaxed only r²SCAN+rVV10's lowest, or failing that HSE06's. Each of these three functionals has its own lattice, which is strained and held. Forces were brought under 0.025 eV/Å. The charges from −2 to +2 were tried. The screened hybrid is a single point on HSE06's structure. It is r²SCAN with a share of exact exchange that follows the sheet's calculated screening, from 6% at short range to 100% at long range. Spin–orbit coupling is only in the values that name it, which are single points with any moment along the normal. Each listed charge's lowest state in the main cell was tested by our DFT code's search for lower electronic states. A charged cell is corrected to a lone defect by our own form of the dielectric-slab correction (after Komsa and others, Phys. Rev. X 4, 031044), with r²SCAN+rVV10's static polarisabilities and the far atoms' potentials.", "lab_check_and_known_error": "This kind missed its lab check for levels, sites and ionisation energies, and passed it for the type of doping. The levels were measured by tunnelling in Mo and W dichalcogenides on substrates, while these sheets are free, and are themselves uncertain by 0.1 to 0.35 eV. With spin–orbit shifts added, HSE06's one-electron levels missed 21 measured depths by 0.30 eV on average (14% of the gap, against a mark of 10%), mostly by being shallower, and ordered 87% of clearly different pairs rightly. Its charge transition levels missed 12 by 0.29 eV (15%), the screened hybrid's by 0.27 (14%), and both ordered only 55% rightly. HSE06 had the measured type of doping in 24 of 26 cases, and the site, shape or spin in 10 of 14, some of them measured on thicker crystals, and two hosts' ionisation energies missed by 3% on average. Before doubtful measurements were set aside those were 25 of 29, 10 of 15 and, for three hosts, 6%. No formation energy was checked against a measurement. In r²SCAN+rVV10, and mostly in Mo and W dichalcogenides, a cell about twice as large moved formation energies and levels by 0.02 eV on average (under 1% of the mean energy or gap), though a shallow carrier's can move by 0.2. In that functional VASP repeated 49 formation energies to 0.02 eV on average (0.7% of their mean size), and 99 levels to under 0.01 eV (0.3% of the gap). In 59 cases from across this kind, a search with three times the starts found an HSE06 state that was over 0.1 eV lower (4% of a typical gap) at 10 of 195 charges, by up to 0.85 eV, though at none in a Mo or W dichalcogenide.", "definitions": "A defect counts as named while its guests stay near their sites and no other atom leaves its own by most of a bond. Other defects of the same atoms, such as swaps, weren't searched in full. Charge transition levels are thermodynamic, between the lowest shapes and spins found at each charge, and include the weakly screened energy of charging a sheet in vacuum. Of the band gaps, only the screened hybrid's and G₀W₀'s have that energy too, so a level just beyond another method's edge (a negative depth) can be inside a free sheet's gap. The screened hybrid's depths can be a few tenths of an eV too large, as its gap is mostly wider than G₀W₀'s and lacks spin–orbit coupling. A substrate or a dielectric would narrow the gap, and make donors and acceptors shallower. A carrier spreads over the cell if its mean weight on the outer half of the atoms is over 60% of that on all. A charge that is only such a carrier isn't counted, and a method that doesn't hold a charge has no value for its levels. A defect that is positive at mid-gap acts as a donor, and one that is negative as an acceptor, while a neutral one may still be a deep trap. There two charges are given where a level lies within 0.1 eV, and a neutral defect's spread carrier counts as given up. The screening length is 2π times the in-plane polarisability. One-electron levels are Kohn–Sham eigenvalues above that method's valence band, aligned by the far atoms with no charge correction. They're among the ten bands on either side of the last filled one, less those that spread over the cell. Without spin or spin–orbit coupling each holds two electrons. HSE06's solid reservoirs have r²SCAN+rVV10's cells, which are scaled to its own minimum unless they hold layers, chains or molecules. In a limit that is rich in one of the host's elements, the monolayer sets the other's, and no further compound is considered. A method in which the monolayer is unstable against its elements has no such limits. Heights count from the bent sheet, and nearest atoms are in Å from the defect's middle, with z along the normal. Moments are Hirshfeld's. A small v is a vacancy.", "notes": ["At the charge +2, r²SCAN+rVV10 didn't hold a further hole at the defect.", "At the charge +1, HSE06 didn't hold a further hole at the defect.", "At the charge -2, r²SCAN+rVV10 didn't hold a further electron at the defect."], "host_values": {"lattice_constants_Å": {"HSE06": [3.353], "r²SCAN+rVV10": [3.365], "rev-vdW-DF2": [3.37]}, "bonds_in_HSE06_Å": {"W–Se": [2.54]}, "band_gap_eV": {"HSE06": 1.79, "screened hybrid": 2.29, "r²SCAN+rVV10": 1.46, "rev-vdW-DF2": 1.37, "r²SCAN+rVV10 with spin–orbit coupling": 1.17}, "valence_band_from_the_vacuum_eV": {"HSE06": -5.56, "screened hybrid": -5.84, "r²SCAN+rVV10": -5.44, "rev-vdW-DF2": -5.41, "r²SCAN+rVV10 with spin–orbit coupling": -5.17}, "static_screening_length_in_r²SCAN+rVV10_Å": 45.5, "formation_energy_eV_per_formula_unit": {"HSE06": -1.91, "r²SCAN+rVV10": -1.59, "rev-vdW-DF2": -1.45}}, "formation_energy_when_neutral_eV": {"caution": "Some of these results are doubtful; see the notes after them.", "from solid As (R-3m) and solid Se (P3_121)": {"HSE06": 1.85, "r²SCAN+rVV10": 1.76, "rev-vdW-DF2": 1.64}, "on the two limits": "They are lower bounds, since a guest's own compounds with the host's elements may form first, which can raise them by several eV.", "W-rich, with As from solid As (R-3m)": {"HSE06": 0.9, "r²SCAN+rVV10": 0.96, "rev-vdW-DF2": 0.92}, "Se-rich, with As from solid As (R-3m)": {"HSE06": 1.85, "r²SCAN+rVV10": 1.76, "rev-vdW-DF2": 1.64}, "notes_on_the_results": {"caution": ["In r²SCAN+rVV10 and rev-vdW-DF2 a carrier spreads over the cell, unlike in HSE06."]}}, "charge_with_the_Fermi_level_at_mid_gap": {"HSE06": "-1", "screened hybrid": "-1", "r²SCAN+rVV10": "-1", "rev-vdW-DF2": "-1"}, "charges_stable_within_the_gap": {"HSE06": [0, -1], "screened hybrid": [0, -1]}, "charge_transition_levels": [{"transition": "(0/-1)", "caution": "Some of these results are doubtful; see the notes after them.", "from_the_vacuum_eV": {"HSE06": -5.06, "screened hybrid": -5.05, "r²SCAN+rVV10": -4.99, "rev-vdW-DF2": -4.98, "r²SCAN+rVV10 with spin–orbit coupling": -4.79}, "above_the_valence_band_eV": {"HSE06": 0.5, "screened hybrid": 0.79, "r²SCAN+rVV10": 0.44, "rev-vdW-DF2": 0.43, "r²SCAN+rVV10 with spin–orbit coupling": 0.38}, "below_the_conduction_band_eV": {"HSE06": 1.29, "screened hybrid": 1.49, "r²SCAN+rVV10": 1.01, "rev-vdW-DF2": 0.94, "r²SCAN+rVV10 with spin–orbit coupling": 0.78}, "notes_on_the_results": {"caution": ["In r²SCAN+rVV10, rev-vdW-DF2 and r²SCAN+rVV10 with spin–orbit coupling a carrier spreads over the cell, unlike in HSE06."]}}], "agreement_of_the_methods": "HSE06, r²SCAN+rVV10 and rev-vdW-DF2 agree on the sign of the formation energy from the elements, and span 0.21 eV, or 11% of the largest. HSE06, screened hybrid, r²SCAN+rVV10 and rev-vdW-DF2 agree on its charge at mid-gap. From the vacuum, the 4 functionals' (0/-1) levels span 0.08 eV, or 4% of HSE06's gap.", "states": [{"charge": 0, "method": "HSE06", "net_spin_μB": 1, "structure": "One As lies 0.05 Å outwards from a site of Se, with 3 W at 2.56 Å.", "largest_moments_μB": ["W 0.13", "W 0.10", "W 0.09", "W 0.09"], "Bader_charges_e": ["As -0.41"], "one_electron_levels_in_the_gap_eV": {"HSE06": ["0.30: down, empty, 68% on W, 26% on Se, 5% on As"], "r²SCAN+rVV10 with spin–orbit coupling": []}, "nearest_atoms": ["As 0.00 0.00 1.68", "W 0.00 -1.91 -0.02", "W 1.68 0.92 -0.02", "W -1.69 0.92 -0.02", "Se 0.00 0.00 -1.67", "Se -1.67 2.87 1.62", "Se 1.67 2.87 1.62", "Se 1.66 -2.89 1.62", "Se -1.67 -2.90 1.62", "Se 3.35 -0.01 1.64", "Se -3.35 -0.01 1.64"]}, {"charge": -1, "method": "HSE06", "net_spin_μB": 0, "structure": "One As lies 0.05 Å outwards from a site of Se, with 3 W at 2.56 Å.", "Bader_charges_e": ["As -0.44"], "one_electron_levels_in_the_gap_eV": {"HSE06": [], "r²SCAN+rVV10 with spin–orbit coupling": []}, "charge_correction_eV": 0.73, "nearest_atoms": ["As 0.00 0.00 1.68", "W 0.00 -1.92 -0.02", "W 1.66 0.96 -0.02", "W -1.66 0.96 -0.02", "Se 0.00 0.00 -1.67", "Se -1.67 2.89 1.62", "Se 1.67 -2.89 1.62", "Se 3.33 0.00 1.63", "Se -3.33 0.00 1.62", "Se -1.67 -2.89 1.62", "Se 1.67 2.89 1.63"]}], "run_times": ["r²SCAN+rVV10 single point in our DFT code (48 atoms): 22 s on 4 vCPUs (AMD EPYC).", "r²SCAN+rVV10 rough relaxations of the search, up to eight in turn, in our DFT code, 14 runs (48 atoms): 30 to 2,016 s each on 4 vCPUs (AMD EPYC 9755).", "relaxations with a learned potential, and not DFT (48 atoms): 2 s on one shared H100.", "r²SCAN+rVV10 single point in our DFT code, 4 runs (108 atoms): 34 to 187 s each on 16 vCPUs (AMD EPYC, AMD EPYC 9755).", "r²SCAN+rVV10 relaxation in our DFT code, 7 runs (108 atoms): 105 to 626 s each on 16 vCPUs (AMD EPYC 9755).", "HSE06 single point in our DFT code (108 atoms): 14 s on one H200.", "HSE06 relaxation in our DFT code, 3 runs (108 atoms): 14 to 19 s each on one H100.", "HSE06 search for a lower electronic state in our DFT code, 2 runs (108 atoms): 52 to 71 s each on one H100.", "r²SCAN+rVV10 search for a lower electronic state in our DFT code, 2 runs (108 atoms): 572 to 750 s each on 16 vCPUs (AMD EPYC 9755).", "screened hybrid single point in our DFT code (108 atoms): 32 s on one H200.", "screened hybrid single point with a search for a lower electronic state in our DFT code, 2 runs (108 atoms): 51 to 143 s each on one H100.", "rev-vdW-DF2 single point in our DFT code (108 atoms): 33 s on 16 vCPUs (AMD EPYC).", "rev-vdW-DF2 relaxation with a search for a lower electronic state in our DFT code, 2 runs (108 atoms): 126 to 356 s each on 16 vCPUs (AMD EPYC 9755).", "r²SCAN+rVV10 spin–orbit single point in our DFT code (108 atoms): 16 s on one H200.", "r²SCAN+rVV10 spin–orbit single point with a search for a lower electronic state in our DFT code, 2 runs (108 atoms): 23 to 52 s each on one H100."]}